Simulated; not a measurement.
{"formula": "Sr2CaAl2As4", "space_group": "C2/m", "property": "Seebeck coefficient against doping and temperature", "of": {"carriers": "electrons"}, "method": {"name": "Boltzmann equation at a constant relaxation time, on HSE06's bands with spin–orbit coupling, as our own script fitted them to its levels and r²SCAN's", "program": "The DFT code and BoltzTraP2 26.3.1", "known_error": "In our tests on 16 doped crystals with gaps under 1 eV in r²SCAN, it missed 66 measured coefficients by 20 μV/K in the median, and nine in ten by under 70."}, "notes": ["BoltzTraP2 interpolated the bands from 454 k-points that symmetry leaves distinct, and misses further points near the edges by about 1 meV.", "Each mass is that of one parabolic band with as many electrons and the same conductivity or Seebeck coefficient. Those are of the electrons alone, and count the undoped crystal's own among them.", "While one sign of carrier conducts, the coefficient depends on how the relaxation time changes with energy, and not on its length. The second set of values has scattering in proportion to the density of states, which in doped crystals missed measurements by more, nearly always falling short, and sometimes had the wrong sign.", "Doping only moves the Fermi level in the static crystal's bands, which is crude at 10²¹ per cm³. Phonon drag and polarons are left out, and whether the crystal can be so doped or so heated isn't calculated."], "caution": "Some of these results are doubtful; see the notes after them.", "structure": {"cell": {"a": 15.612, "b": 4.059, "c": 7.527, "beta": 109.82}, "sites": [["Sr", "4i", 0.1222, 0, 0.5422], ["Ca", "2a", 0, 0, 0], ["Al", "4i", 0.3291, 0, 0.0195], ["As", "4i", 0.2133, 0, 0.1954], ["As", "4i", 0.4751, 0, 0.2601]], "relaxed_in": "r²SCAN+rVV10", "starting_structure": "a calculated one from the Alexandria database"}, "values": {"net_doping_per_cm3": [1e+18, 1e+19, 1e+20, 1e+21], "seebeck_coefficient_microvolt_per_K": {"300 K": [-395, -207, -72, null], "600 K": [-496, -302, -137, -47], "900 K": [-417, -365, -189, -73]}, "seebeck_coefficient_with_scattering_by_density_of_states_microvolt_per_K": {"300 K": [-338, -156, -36, null], "600 K": [-431, -238, -76, 1], "900 K": [-430, -290, -114, -7]}, "seebeck_coefficient_by_axis_microvolt_per_K": {"best conducting": {"300 K": [-398, -209, -74, null], "600 K": [-501, -307, -142, -41], "900 K": [-509, -373, -195, -63]}, "second": {"300 K": [-386, -197, -60, null], "600 K": [-473, -281, -109, -104], "900 K": [-65, -324, -154, -142]}, "third": {"300 K": [-389, -200, -60, null], "600 K": [-476, -282, -108, -138], "900 K": [-193, -332, -161, -153]}}, "conductivity_over_relaxation_time_1e18_per_ohm_m_s": {"300 K": [0.1, 0.99, 9.2, null], "600 K": [0.095, 0.94, 8.9, 67], "900 K": [0.13, 0.89, 8.4, 63]}, "conductivity_over_relaxation_time_by_axis_1e18_per_ohm_m_s": {"best conducting": {"300 K": [0.24, 2.3, 23, null], "600 K": [0.23, 2.3, 22, 180], "900 K": [0.29, 2.2, 21, 170]}, "second": {"300 K": [0.044, 0.43, 3.4, null], "600 K": [0.038, 0.37, 3.1, 11], "900 K": [0.061, 0.31, 2.6, 14]}, "third": {"300 K": [0.019, 0.19, 1.6, null], "600 K": [0.017, 0.17, 1.4, 6.5], "900 K": [0.024, 0.14, 1.2, 8.0]}}, "undoped_seebeck_coefficient_microvolt_per_K": {"600 K": -239, "900 K": -180}, "undoped_seebeck_coefficient_with_scattering_by_density_of_states_microvolt_per_K": {"600 K": -551, "900 K": -384}, "undoped_seebeck_coefficient_by_axis_microvolt_per_K": {"best conducting": {"600 K": -630, "900 K": -451}, "second": {"600 K": 406, "900 K": 330}, "third": {"600 K": 218, "900 K": 177}}, "undoped_conductivity_over_relaxation_time_1e18_per_ohm_m_s": {"600 K": 0.0034, "900 K": 0.079}, "undoped_conductivity_over_relaxation_time_by_axis_1e18_per_ohm_m_s": {"best conducting": {"600 K": 0.0061, "900 K": 0.15}, "second": {"600 K": 0.003, "900 K": 0.065}, "third": {"600 K": 0.001, "900 K": 0.022}}, "undoped_carriers_of_each_sign_per_cm3": {"600 K": 2.4e+16, "900 K": 6e+17}, "fermi_level_above_the_conduction_band_bottom_eV": {"300 K": [-0.05, 0.02, 0.15, null], "600 K": [-0.16, -0.04, 0.13, 0.49], "900 K": [-0.28, -0.12, 0.1, 0.47]}, "conductivity_mass_in_electron_masses": {"300 K": [0.28, 0.29, 0.31, null], "600 K": [0.3, 0.3, 0.32, 0.42], "900 K": [0.32, 0.32, 0.33, 0.45]}, "seebeck_mass_in_electron_masses": {"300 K": [0.47, 0.47, 0.53, null], "600 K": [0.51, 0.52, 0.58, 0.79], "900 K": [0.57, 0.58, 0.63, 0.83]}, "highest_power_factor_over_relaxation_time_1e10_W_per_m_K2_s": {"300 K": 6.0, "600 K": 19, "900 K": 37}, "doping_at_that_power_factor_per_cm3": {"300 K": 5e+20, "600 K": 4e+20, "900 K": 4e+20}, "seebeck_coefficient_at_that_power_factor_microvolt_per_K": {"300 K": -39, "600 K": -79, "900 K": -108}, "with_a_coefficient_of_at_least_100_microvolt_per_K": {"highest_power_factor_over_relaxation_time_1e10_W_per_m_K2_s": {"300 K": 5.0, "600 K": 18}, "doping_at_that_power_factor_per_cm3": {"300 K": 4e+19, "600 K": 2e+20}, "seebeck_coefficient_at_that_power_factor_microvolt_per_K": {"300 K": -121, "600 K": -100}}, "gap_of_these_bands_eV": 0.78}, "ground_state": {"method": "r²SCAN+rVV10", "program": "dft", "energy_above_hull_meV_per_atom": 42, "magnetic_order": "none"}, "notes_on_the_results": {"notes": ["The bands are r²SCAN's, corrected by a fit to HSE06's own levels at 50 k-points. Near the edges the fit misses a point that is left out of it by about 1 meV, on average.", "The bands have a gap of 0.78 eV, against a gap of 0.55 eV in r²SCAN with spin–orbit coupling. HSE06 was made self-consistent on a thin k-mesh, which can widen a narrow gap by about 0.05 eV.", "Within 0.3 eV of their bottom, the conduction bands have minima at the zone-boundary point k = (1, 0, 0) (one valley). Here k is in the reciprocal axes of the conventional cell. Valleys with a barrier of under 15 meV between them count as one.", "The undoped crystal's own electrons and holes change the coefficient by 10 μV/K or more up to 10¹⁸ per cm³ at 900 K, and the second set's often at heavier doping and lower temperature too. Those values hang on the gap, and on giving electrons and holes the same relaxation time.", "The undoped values hang on the gap, and the coefficient above all on the assumption that electrons and holes have the same relaxation time. At 600 K they hold only for a perfect crystal, since a real one's defects can outnumber so few carriers. At 300 K the gap is too wide for the sums to give them.", "A null Seebeck coefficient at one doping is where the Fermi level would lie over 0.5 eV beyond the gap, which wasn't calculated.", "The values without an axis are for grains of all orientations side by side. In so low a symmetry the axes are the conductivity's principal ones, which are found anew at each doping and temperature. It can conduct under 5% as well along the third as it does at best, so the coefficient there is of little use, and a few carriers of the other sign can set it.", "The highest power factor is sought among the dopings of 10¹⁷ to 10²¹ per cm³ that give the coefficient the carriers' own sign, and leave the Fermi level within 0.5 eV of the gap. At 300 and 600 K its coefficient is under 100 μV/K in size, so the carriers' own conduction of heat would leave a poor thermoelectric.", "The remaining notes are on the crystal's structure and ground state.", "At its size, the gap in r²SCAN+rVV10 is typically 20 to 40% too narrow, by our tests, and can be under half the real one."]}, "run_times": {"this_property": ["r²SCAN single point, 2 runs (9 atoms): 11 s (48 k-points) and 14 s (200 k-points) on 4 vCPUs (AMD EPYC).", "r²SCAN single point with band energies (9 atoms, 108 k-points, bands at 178 k-points): 13 s on 16 vCPUs (AMD EPYC).", "r²SCAN single point with band energies, 2 runs (9 atoms, 108 k-points): 14 s (bands at 26 k-points) and 17 s (bands at 32 k-points) on 4 vCPUs (AMD EPYC).", "r²SCAN+SOC single point with band energies, 7 runs (9 atoms, 80 k-points): from 19 s (bands at 85 k-points) to 37 s (bands at 7 k-points) on 16 vCPUs, summing to 3.1 min.", "Gaussian-process model of a hybrid's correction to the bands, 3 runs: 1 to 2 s each on 4 vCPUs (AMD EPYC), summing to 5 s.", "HSE06+SOC single point with band energies, 2 runs (9 atoms, 16 k-points, light settings): 1.8 min (bands at 19 k-points) and 2.2 min (bands at 24 k-points) on 16 vCPUs (Intel Xeon).", "BoltzTraP2, band interpolation and Boltzmann transport (9 atoms, 7 bands, 454 irreducible k-points): 6 s on 4 vCPUs (AMD EPYC).", "BoltzTraP2, band interpolation and search for valleys (9 atoms, 7 bands, 454 irreducible k-points): 4 s on 4 vCPUs (AMD EPYC).", "Together these used 2.0 vCPU-hours."]}}